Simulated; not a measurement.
{"formula": "BeTe", "space_group": "F-43m", "property": "the gap in a hybrid made for molecules, with unscreened exchange at long range", "method": {"name": "a long-range corrected hybrid, starting from the crystal as relaxed in r²SCAN", "program": "dft", "settings": {"hybrid": "CAM-B3LYP"}, "run_in": "CAM-B3LYP", "as_run": ["The DFT code calculated the crystal as relaxed in r²SCAN, with no atom moved, in CAM-B3LYP, which has 19% exact exchange at short range and 65% at long range, with parameters fitted to molecules."], "in_general": "CAM-B3LYP (Yanai et al., 2004) and LC-ωPBE (Vydrov and Scuseria, 2006) lack a crystal's screening. Spin–orbit coupling and zero-point motion are left out. Allowing for those, in our tests CAM-B3LYP's gaps were 1 to 3 eV too wide in semiconductors and main-group oxides, and LC-ωPBE's 4 to 5, reaching 5 and 7 with partly filled d shells. CAM-B3LYP was within about 1 eV in alkali halides and alkaline-earth fluorides. The DFT code gives the levels and the moments. Our own scripts find the band edges, taking levels between the k-mesh's points from a like hybrid of shorter range.", "caveats": ["Spin–orbit coupling, which is left out, may narrow this gap. In our tests on 257 tellurides, pooled over methods from PBE and r²SCAN to hybrids and G₀W₀, it took 0.2 eV off the gap in the median, and up to 0.6."]}, "notes": ["The DFT code calculated the crystal as relaxed in r²SCAN, with no atom moved, in CAM-B3LYP, which has 19% exact exchange at short range and 65% at long range, with parameters fitted to molecules."], "structure": {"cell": {"a": 5.658}, "sites": [["Be", "4a", 0, 0, 0], ["Te", "4c", 0.25, 0.25, 0.25]], "relaxed_in": "r²SCAN", "starting_structure": "a calculated one from the Materials Project"}, "values": {"band_gap_by_CAM-B3LYP_in_eV": 5.44}, "notes_on_the_results": {"notes": ["Band gap (CAM-B3LYP): 5.44 eV, indirect, from Γ to X. The least direct gap is 7.26 eV, at Γ. Spin–orbit coupling, which is left out, may narrow this gap. In our tests on 257 tellurides, pooled over methods from PBE and r²SCAN to hybrids and G₀W₀, it took 0.2 eV off the gap in the median, and up to 0.6. r²SCAN's own gap is 2.37 eV, and its least direct gap is 4.04 eV."]}, "run_times": {"this_calculation": ["CAM-B3LYP single point (2 atoms, 6×6×6 k-mesh): 4 s on 16 vCPUs (Intel Xeon)."]}}